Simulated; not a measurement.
{"subject": "A step of wet etching: the Al–As bond of AlCl₂(H₂O)–AsH₂, attacked in water by HF, with 3 further water molecules", "context": "The cluster is a free molecule that stands for one site of AlAs, with no lattice to hold it. A metal starts with at most four neighbours here, fewer than it has in many solids, and so may react far more easily than its film. Its levels include its uptake of water, which is taken to be fast, so they aren't like for like with a nonmetal's. It can take up only the case's own few waters, which it shares with any second metal, so it may still have too few. The etchant is met in dilute HF. Clusters and etchants are crossed systematically, so this needn't be a workable etch, and one step's rate isn't a film's etch rate.", "cluster_smiles": "[OH2]->[Al:1]([Cl])([Cl])[AsH2:2]", "etchant_smiles": "[FH:3]", "numbered_atoms": "1 is the centre, 2 leaves it, and 3 or an atom like it attacks. Protons on N, O, S and halogens are free to move, so the names are of the starting forms.", "total_charge": 0, "method": {"search": "A learned potential (OrbMol-v2), with a correction for the solvent that we fitted to DFT, searched at random for the complexes, intermediates and saddles, with protons passing directly or by way of the other molecules. It kept only paths on which the named etchant breaks the named bond, though a water may bind the centre too, and which leave the cluster's other bonds whole. So an attack by another of the molecules, on another bond or on a capping group may be faster. Most of that search ran on a quicker network that we taught to copy the potential, which then refined the lowest. A second search tried more of the waters on each metal, and other ways of sharing them and their protons, at the minima and saddles of the likelier paths, and a third did so again at those that then seemed to decide the barrier. DFT converged those that seemed clearly lower, and ωB97M-V chose among them. B3LYP-D4 binds each of a metal's ligands about 10 kJ/mol more weakly than ωB97M-V. That, and its liking for H₃O⁺, were then allowed for in choosing those forms, the paths and the side wells. All structures are closed shells, so no path by way of radicals, or of the solid's own electrons and holes, was searched.", "structures_and_vibrations": "B3LYP-D4 in PySCF, in a C-PCM continuum of water with SMD's radii (but at least 2 Å for metals), then converged the lowest candidates, followed each saddle downhill to both its ends by relaxations in short steps, and gave the vibrations, by differences of its forces. Its basis is def2-SVP on H to F, and def2-TZVP on heavier atoms without the main groups' f functions, with diffuse functions on N, chalcogens and halogens. Every structure, vibration and energy here is from DFT or beyond. ", "energies": "Final energies are single points by PySCF, in the def2-TZVPD basis with density fitting, in SMD's continuum of water at 25 °C, with SMD18's radii for Br and I and at least 2 Å for each metal. Elements past Kr have def2's scalar-relativistic core potentials, and there is no other relativity, no spin–orbit coupling and no counterpoise correction. The second continuum is C-PCM, with 1.2 times the van der Waals radii (1.32 Å for H, and at least 2.4 Å for metals) and no surface tensions. The values in a vacuum are on the same structures. There most ions with two or more negative charges don't bind their last electrons, which only the basis holds in. CCSD(T) is a composite estimate of its basis limit in a vacuum, with ωB97M-V's solvation energy added: Hartree–Fock in quadruple zeta, MP2's correlation extrapolated from triple and quadruple zeta (both by PySCF), and Psi4's DLPNO-CCSD(T) less its local MP2 in triple zeta, with its normal cut-offs, but for a tight one on pairs and looser ones on triples. The bases are jun-cc-pV(n+d)Z for H, B to F and Al to Cl, cc-pwCVnZ for the d block, and aug-cc-pwCVnZ less its highest diffuse shell for the heavier p block, with core potentials from Cu on. The d block's outer cores and the heavier p block's d shells are correlated, and other cores are frozen. On 14 small reactions of ours, the local approximation was 0.014 eV (0.6% of their mean size) from canonical CCSD(T) on average, and at most 0.04 eV (3%), and bound every complex a little too weakly.", "charges_and_bond_orders": "Charges, Wiberg's bond orders (both in intrinsic atomic orbitals) and frontier levels are ωB97M-V's in SMD. Atoms are numbered by their lines in that point's own structure, and angles are in degrees.", "free_energies": "A free energy adds to each method's energy the zero-point and thermal terms of a rigid rotor and harmonic oscillator, with Grimme's free-rotor entropy for soft modes, at 1 mol/L. Each state is the lowest arrangement that was found for it, with no symmetry number or entropy of conformers, so values are for one bond. Changes of conformer and of hydrogen bonds, the moves of protons away from an intermediate's centre or within the reactants' and products' complexes, and a metal's uptake of water are all taken to be fast.", "barriers_and_rates": "The barrier is the largest rise in free energy along the path, from the separate reactants, their complex, or any intermediate that is reached before that rise's top. B3LYP-D4, with estimated thermal terms, judges which minima off the path are so reached. But where such a minimum seemed deep enough to raise the barrier, and its way in lay within about 30 kJ/mol of that top, ωB97M-V at 25 °C settles it for all methods. Every method's barrier is along the path that is lowest by ωB97M-V, which needn't be its own lowest. Rates are Eyring's, with no tunnelling or recrossing. The continuum is that of pure water at 25 °C at every temperature, which is a rough stand-in for a hot or concentrated bath, and its own entropy is counted in the energy. Bringing molecules together costs a gas's entropy here, so a barrier from the separate reactants probably grows too fast with temperature, by roughly 15 kJ/mol in 100 K, and these rates give no reliable activation energy."}, "known_errors": "These calculations missed their check against measurements, in every method. On 31 measured rates of molecules in water, ωB97M-V's barriers are 13 kJ/mol (17%) off on average, which is over a hundredfold in rate. It orders 49 of 53 clearly different pairs of molecules' rates rightly, but its differences are about as far off as the measured ones are large. Against 19 etch rates of Si, Ge and their compounds, each taken as one site's barrier, it's 27 kJ/mol (30%) off, and orders only 16 of 21 clear pairs rightly, so it doesn't predict selectivities. Its 22 activation energies are 30 kJ/mol (51%) too low on average. No molecule tested an oxidation, fluoride's attack on Si, or any bond of Si or Ge but Si–O, and nothing tested HfO₂, ZrO₂, a low-k film or any III–V compound but AlN. For metals, ωB97M-V's barriers are 15 kJ/mol (29%) too low on average for eight exchanges on dissolved Al and Ga. Against nine etch rates of metals' oxides they are 44 (54%) too low, and order only 8 of 14 clear pairs rightly. In our own tests, three new searches in place of the one, with an earlier and less thorough way of following them up, moved 102 barriers by 4 kJ/mol (6%) on average, 13 of them by over 10, and by at most 26. Converging and vibrating the structures again in a triple-zeta basis on every atom moved 21 smaller cases' barriers by 1.2 kJ/mol (1.4%) on average, and by at most 4. The forces leave out the grid's response. Adding it, on a finer grid, moved 34 structures' free energies by 0.3 kJ/mol on average (0.4% of a typical barrier), and by at most 3.", "separate_reactants": {"about": "The zero of every level is the cluster alone at 1 mol/L, and the etchant together with its waters at 1 mol/L, each in the continuum. Its metal has taken up no more water there, so the other levels include any that it then binds.", "cluster": {"centre": "Al2", "centre's_charge": 0.99, "centre's_neighbours": [{"atoms": "Al2–As5", "group": "AsH₂, which leaves", "length_ang": 2.432, "bond_order": 0.9, "charge": -0.24}, {"atoms": "Al2–O1", "group": "OH₂", "length_ang": 1.892, "bond_order": 0.38, "charge": -0.7, "hydrogen_bonds_accepted": 0, "angle_from_the_leaving_atom": 106}, {"atoms": "Al2–Cl3", "group": "Cl", "length_ang": 2.174, "bond_order": 0.79, "charge": -0.47, "hydrogen_bonds_accepted": 0, "angle_from_the_leaving_atom": 114}, {"atoms": "Al2–Cl4", "group": "Cl", "length_ang": 2.169, "bond_order": 0.79, "charge": -0.47, "hydrogen_bonds_accepted": 0, "angle_from_the_leaving_atom": 120}], "highest_filled_eV": -8.731, "lowest_empty_eV": 0.503}, "etchant_with_its_waters": {"molecules": "HF + 3 H₂O", "highest_filled_eV": -11.694}}, "mechanism": "direct: no adduct of the new group was found to lie on the path", "lowest_path_found": [{"point": "the reactants' complex", "molecules": "AlAsH₄OCl₂ + HF + 3 H₂O", "free_energy_at_25_C_kJ_per_mol": {"ωB97M-V": 0.3, "PBE0-D3(BJ)": -8.0, "r²SCAN-D4": -6.0, "LC-ωPBE-D3(BJ)": -3.3, "ωB97M-V in C-PCM": -2.8}, "energy_without_thermal_terms_by_ωB97M-V_kJ_per_mol": -53.3, "centre": "Al2", "centre's_charge": 0.99, "centre's_neighbours": [{"atoms": "Al2–As5", "group": "AsH₂, which leaves", "length_ang": 2.441, "bond_order": 0.85, "charge": -0.26}, {"atoms": "Al2–O1", "group": "OH₂", "length_ang": 1.839, "bond_order": 0.42, "charge": -0.76, "hydrogen_bonds_accepted": 0, "angle_from_the_leaving_atom": 109}, {"atoms": "Al2–Cl3", "group": "Cl", "length_ang": 2.177, "bond_order": 0.78, "charge": -0.48, "hydrogen_bonds_accepted": 0, "angle_from_the_leaving_atom": 112}, {"atoms": "Al2–Cl4", "group": "Cl", "length_ang": 2.176, "bond_order": 0.78, "charge": -0.48, "hydrogen_bonds_accepted": 0, "angle_from_the_leaving_atom": 117}], "imaginary_modes_counted_as_real_per_cm": ["16i"]}, {"point": "saddle 1", "what": "Between the two ends of its descents, H14 moves from F6 to As5.", "unstable_mode_per_cm": "806i", "that_mode_mostly_changes": ["F6–H14", "As5–H14"], "free_energy_at_25_C_kJ_per_mol": {"ωB97M-V": 17.8, "PBE0-D3(BJ)": 21.2, "r²SCAN-D4": 10.3, "LC-ωPBE-D3(BJ)": 11.2, "ωB97M-V in C-PCM": 10.9}, "energy_without_thermal_terms_by_ωB97M-V_kJ_per_mol": -39.8, "centre": "Al2", "centre's_charge": 1.04, "centre's_neighbours": [{"atoms": "Al2–As5", "group": "AsH₃, which leaves", "length_ang": 2.572, "bond_order": 0.62, "charge": -0.05}, {"atoms": "Al2–O1", "group": "OH₂", "length_ang": 1.995, "bond_order": 0.32, "charge": -0.69, "hydrogen_bonds_accepted": 0, "angle_from_the_leaving_atom": 171}, {"atoms": "Al2–Cl3", "group": "Cl", "length_ang": 2.284, "bond_order": 0.65, "charge": -0.55, "hydrogen_bonds_accepted": 0, "angle_from_the_leaving_atom": 95}, {"atoms": "Al2–Cl4", "group": "Cl", "length_ang": 2.279, "bond_order": 0.65, "charge": -0.55, "hydrogen_bonds_accepted": 0, "angle_from_the_leaving_atom": 98}, {"atoms": "Al2–O7", "group": "OH₂", "length_ang": 1.974, "bond_order": 0.33, "charge": -0.72, "hydrogen_bonds_accepted": 0, "angle_from_the_leaving_atom": 90}, {"atoms": "Al2–O8", "group": "OH₂", "length_ang": 2.001, "bond_order": 0.32, "charge": -0.71, "hydrogen_bonds_accepted": 0, "angle_from_the_leaving_atom": 87}], "other_changing_bonds": [{"atoms": "As5–H14", "length_ang": 1.76, "bond_order": 0.58}, {"atoms": "F6–H14", "length_ang": 1.2, "bond_order": 0.35}]}, {"point": "intermediate 1", "what": "an intermediate with the bond whole, and no new group other than water on the metal", "molecules": "AlAsH₉O₃Cl₂⁺ + F⁻ + H₂O", "free_energy_at_25_C_kJ_per_mol": {"ωB97M-V": -62.8, "PBE0-D3(BJ)": -51.5, "r²SCAN-D4": -65.5, "LC-ωPBE-D3(BJ)": -68.6, "ωB97M-V in C-PCM": -67.1}, "energy_without_thermal_terms_by_ωB97M-V_kJ_per_mol": -122.9, "centre": "Al2", "centre's_charge": 1.1, "centre's_neighbours": [{"atoms": "Al2–As5", "group": "AsH₃, which leaves", "length_ang": 2.694, "bond_order": 0.45, "charge": 0.29}, {"atoms": "Al2–O1", "group": "OH₂", "length_ang": 1.933, "bond_order": 0.35, "charge": -0.73, "hydrogen_bonds_accepted": 0, "angle_from_the_leaving_atom": 88}, {"atoms": "Al2–Cl3", "group": "Cl", "length_ang": 2.271, "bond_order": 0.66, "charge": -0.54, "hydrogen_bonds_accepted": 0, "angle_from_the_leaving_atom": 90}, {"atoms": "Al2–Cl4", "group": "Cl", "length_ang": 2.27, "bond_order": 0.65, "charge": -0.54, "hydrogen_bonds_accepted": 0, "angle_from_the_leaving_atom": 87}, {"atoms": "Al2–O7", "group": "OH₂", "length_ang": 1.952, "bond_order": 0.34, "charge": -0.73, "hydrogen_bonds_accepted": 0, "angle_from_the_leaving_atom": 86}, {"atoms": "Al2–O9", "group": "OH₂", "length_ang": 1.921, "bond_order": 0.37, "charge": -0.72, "hydrogen_bonds_accepted": 0, "angle_from_the_leaving_atom": 177}]}, {"point": "saddle 2", "what": "Between the two ends of its descents, Al2–F6 forms, Al2–As5 breaks, H14 moves from F6 to O7 and H19 moves from O7 to O8.", "unstable_mode_per_cm": "80i", "that_mode_mostly_changes": ["Al2–F6"], "free_energy_at_25_C_kJ_per_mol": {"ωB97M-V": 4.4, "PBE0-D3(BJ)": 7.3, "r²SCAN-D4": 0.9, "LC-ωPBE-D3(BJ)": -4.1, "ωB97M-V in C-PCM": 8.8}, "energy_without_thermal_terms_by_ωB97M-V_kJ_per_mol": -44.2, "centre": "Al2", "centre's_charge": 1.06, "centre's_neighbours": [{"atoms": "Al2–As5", "group": "AsH₃, which leaves", "length_ang": 2.539, "bond_order": 0.58, "charge": 0.33}, {"atoms": "Al2–O1", "group": "OH", "length_ang": 1.741, "bond_order": 0.61, "charge": -0.94, "hydrogen_bonds_accepted": 1, "angle_from_the_leaving_atom": 97}, {"atoms": "Al2–Cl3", "group": "Cl", "length_ang": 2.159, "bond_order": 0.79, "charge": -0.46, "hydrogen_bonds_accepted": 0, "angle_from_the_leaving_atom": 102}, {"atoms": "Al2–Cl4", "group": "Cl", "length_ang": 2.161, "bond_order": 0.78, "charge": -0.47, "hydrogen_bonds_accepted": 0, "angle_from_the_leaving_atom": 101}, {"atoms": "Al2–F6", "group": "FH", "length_ang": 2.718, "bond_order": 0.1, "charge": -0.54, "hydrogen_bonds_accepted": 0, "angle_from_the_leaving_atom": 171}], "other_changing_bonds": [{"atoms": "F6–H14", "length_ang": 1.021, "bond_order": 0.54}, {"atoms": "O7–H14", "length_ang": 1.396, "bond_order": 0.27}]}, {"point": "the products' complex", "molecules": "AlH₂OCl₂F + AsH₃ + 3 H₂O", "free_energy_at_25_C_kJ_per_mol": {"ωB97M-V": -111.7, "PBE0-D3(BJ)": -103.2, "r²SCAN-D4": -114.4, "LC-ωPBE-D3(BJ)": -107.8, "ωB97M-V in C-PCM": -115.5}, "energy_without_thermal_terms_by_ωB97M-V_kJ_per_mol": -153.8, "centre": "Al2", "centre's_charge": 1.3, "centre's_neighbours": [{"atoms": "Al2–As5", "group": "AsH₃, which leaves", "length_ang": 4.46, "bond_order": 0, "charge": 0.12}, {"atoms": "Al2–O1", "group": "OH₂", "length_ang": 1.795, "bond_order": 0.46, "charge": -0.78, "hydrogen_bonds_accepted": 0}, {"atoms": "Al2–Cl3", "group": "Cl", "length_ang": 2.146, "bond_order": 0.81, "charge": -0.47, "hydrogen_bonds_accepted": 0}, {"atoms": "Al2–Cl4", "group": "Cl", "length_ang": 2.149, "bond_order": 0.8, "charge": -0.47, "hydrogen_bonds_accepted": 0}, {"atoms": "Al2–F6", "group": "F", "length_ang": 1.703, "bond_order": 0.52, "charge": -0.63, "hydrogen_bonds_accepted": 1}]}], "barrier": {"at_25_C_kJ_per_mol": {"ωB97M-V": 67.2, "PBE0-D3(BJ)": 58.8, "r²SCAN-D4": 66.5, "LC-ωPBE-D3(BJ)": 64.5, "ωB97M-V in C-PCM": 75.9}, "range_over_the_methods_kJ_per_mol": 17.1, "that_range_as_percent_of_ωB97M-V's_barrier": 25, "by_ωB97M-V_it_runs": "from intermediate 1 to saddle 2", "its_parts_by_ωB97M-V_kJ_per_mol": {"energy_in_a_vacuum": 78.1, "the_continuum": 0.6, "zero_point_energy": -8.1, "thermal_enthalpy": 1.8, "minus_T_times_entropy": -5.1}, "the_same_rise_by_the_structures'_B3LYP-D4_kJ_per_mol": 51.5}, "rates": [{"celsius": 25, "barrier_by_ωB97M-V_kJ_per_mol": 67.2, "log10_of_the_rate_per_second_with_1_mol_per_L_of_etchant": {"ωB97M-V": 1.0, "PBE0-D3(BJ)": 2.5, "r²SCAN-D4": 1.2, "LC-ωPBE-D3(BJ)": 1.5, "ωB97M-V in C-PCM": -0.5}}, {"celsius": 80, "barrier_by_ωB97M-V_kJ_per_mol": 66.8, "log10_of_the_rate_per_second_with_1_mol_per_L_of_etchant": {"ωB97M-V": 3.0, "PBE0-D3(BJ)": 4.2, "r²SCAN-D4": 3.1, "LC-ωPBE-D3(BJ)": 3.4, "ωB97M-V in C-PCM": 1.7}}], "other_minima": [{"point": "intermediate 2", "what": "an intermediate with the bond whole, and a new group other than water on the metal", "molecules": "AlAsH₇O₂Cl₂F + 2 H₂O", "free_energy_at_25_C_kJ_per_mol": {"ωB97M-V": -90.7, "PBE0-D3(BJ)": -72.6, "r²SCAN-D4": -87.4, "LC-ωPBE-D3(BJ)": -87.8, "ωB97M-V in C-PCM": -100.0}, "energy_without_thermal_terms_by_ωB97M-V_kJ_per_mol": -151.5, "centre": "Al2", "centre's_charge": 1.13, "centre's_neighbours": [{"atoms": "Al2–As5", "group": "AsH₃, which leaves", "length_ang": 2.727, "bond_order": 0.42, "charge": 0.28}, {"atoms": "Al2–O1", "group": "OH₂", "length_ang": 1.926, "bond_order": 0.36, "charge": -0.72, "hydrogen_bonds_accepted": 0, "angle_from_the_leaving_atom": 178}, {"atoms": "Al2–Cl3", "group": "Cl", "length_ang": 2.301, "bond_order": 0.61, "charge": -0.57, "hydrogen_bonds_accepted": 0, "angle_from_the_leaving_atom": 88}, {"atoms": "Al2–Cl4", "group": "Cl", "length_ang": 2.285, "bond_order": 0.64, "charge": -0.55, "hydrogen_bonds_accepted": 0, "angle_from_the_leaving_atom": 87}, {"atoms": "Al2–F6", "group": "F", "length_ang": 1.765, "bond_order": 0.44, "charge": -0.67, "hydrogen_bonds_accepted": 1, "angle_from_the_leaving_atom": 88}, {"atoms": "Al2–O8", "group": "OH₂", "length_ang": 1.985, "bond_order": 0.32, "charge": -0.71, "hydrogen_bonds_accepted": 0, "angle_from_the_leaving_atom": 86}]}], "ways_into_side_wells": [{"from": "the reactants' complex", "to": "an intermediate with the bond whole, and a new group other than water on the metal", "point": "saddle 3", "what": "Between the two ends of its descents, Al2–F6 forms and H14 moves from F6 to O8.", "unstable_mode_per_cm": "127i", "that_mode_mostly_changes": ["Al2–F6"], "free_energy_at_25_C_kJ_per_mol": {"ωB97M-V": 22.1, "PBE0-D3(BJ)": 20.2, "r²SCAN-D4": 16.2, "LC-ωPBE-D3(BJ)": 21.5, "ωB97M-V in C-PCM": 15.7}, "energy_without_thermal_terms_by_ωB97M-V_kJ_per_mol": -35.9, "centre": "Al2", "centre's_charge": 0.98, "centre's_neighbours": [{"atoms": "Al2–As5", "group": "AsH₂, which leaves", "length_ang": 2.451, "bond_order": 0.84, "charge": -0.27}, {"atoms": "Al2–O1", "group": "OH₂", "length_ang": 1.867, "bond_order": 0.41, "charge": -0.73, "hydrogen_bonds_accepted": 0, "angle_from_the_leaving_atom": 121}, {"atoms": "Al2–Cl3", "group": "Cl", "length_ang": 2.245, "bond_order": 0.68, "charge": -0.54, "hydrogen_bonds_accepted": 0, "angle_from_the_leaving_atom": 100}, {"atoms": "Al2–Cl4", "group": "Cl", "length_ang": 2.183, "bond_order": 0.78, "charge": -0.48, "hydrogen_bonds_accepted": 0, "angle_from_the_leaving_atom": 123}, {"atoms": "Al2–F6", "group": "FH", "length_ang": 2.358, "bond_order": 0.16, "charge": -0.54, "hydrogen_bonds_accepted": 0, "angle_from_the_leaving_atom": 83}], "other_changing_bonds": [{"atoms": "F6–H14", "length_ang": 1.066, "bond_order": 0.49}, {"atoms": "O8–H14", "length_ang": 1.311, "bond_order": 0.33}]}, {"from": "an intermediate with the bond whole, and a new group other than water on the metal", "to": "intermediate 2", "point": "saddle 4", "what": "Between the two ends of its descents, H18 moves from O8 to As5.", "unstable_mode_per_cm": "1018i", "that_mode_mostly_changes": ["O8–H18", "As5–H18"], "free_energy_at_25_C_kJ_per_mol": {"ωB97M-V": 8.9, "PBE0-D3(BJ)": -2.7, "r²SCAN-D4": -7.8, "LC-ωPBE-D3(BJ)": -0.1, "ωB97M-V in C-PCM": 10.3}, "energy_without_thermal_terms_by_ωB97M-V_kJ_per_mol": -41.1, "centre": "Al2", "centre's_charge": 1.07, "centre's_neighbours": [{"atoms": "Al2–As5", "group": "AsH₃, which leaves", "length_ang": 2.455, "bond_order": 0.73, "charge": 0.04}, {"atoms": "Al2–Cl3", "group": "Cl", "length_ang": 2.164, "bond_order": 0.8, "charge": -0.47, "hydrogen_bonds_accepted": 0, "angle_from_the_leaving_atom": 113}, {"atoms": "Al2–Cl4", "group": "Cl", "length_ang": 2.165, "bond_order": 0.79, "charge": -0.47, "hydrogen_bonds_accepted": 0, "angle_from_the_leaving_atom": 110}, {"atoms": "Al2–F6", "group": "F", "length_ang": 1.716, "bond_order": 0.5, "charge": -0.63, "hydrogen_bonds_accepted": 1, "angle_from_the_leaving_atom": 107}], "other_changing_bonds": [{"atoms": "As5–H18", "length_ang": 1.704, "bond_order": 0.62}, {"atoms": "O8–H18", "length_ang": 1.341, "bond_order": 0.31}]}], "net_reaction": {"about": "That bond's reaction with the neutral reagent, between separate molecules in the continuum with no explicit water, each at 1 mol/L but for water, which is pure. Against eight measured equilibria, ωB97M-V's net reactions are 28 kJ/mol (109%) too favourable for the four in which HF replaces a borate's OH, and 6 (47%) off on average for the rest. Against the NBS tables (Wagman et al., J. Phys. Chem. Ref. Data 11, Suppl. 2, 1982), ωB97M-V in SMD hydrates a lone HF 14 kJ/mol (43%) too weakly, and a water 4 kJ/mol (16%) too strongly, which by itself makes the side with HF too high.", "smiles": "F + [OH2]->[Al]([Cl])([Cl])[AsH2] >> [AsH3] + [OH2]->[Al]([F])([Cl])[Cl]", "free_energy_at_25_C_kJ_per_mol": {"ωB97M-V": -132.5, "PBE0-D3(BJ)": -118.0, "r²SCAN-D4": -135.6, "LC-ωPBE-D3(BJ)": -125.2, "CCSD(T)": -132.5, "ωB97M-V in C-PCM": -131.0}, "energy_without_thermal_terms_by_ωB97M-V_kJ_per_mol": -123.8}, "other_saddles_or_held_points": {"about": "These are the structures' own B3LYP-D4 energies, with no thermal terms, above the reactants' complex. None is on the paths above.", "list": [{"between": ["the products' complex", "an intermediate with the bond whole, and a new group other than water on the metal"], "is_a_saddle": true, "energy_kJ_per_mol": 20.1, "changing_bonds_ang": ["Al–As 2.50", "As–H 1.81", "O–H 1.21"]}]}, "starts_in_the_search": 9160, "series": ["AlCl₂(H₂O) bound to an element of group V, in which what changes is the group that leaves", "AlCl₂(H₂O)–AsH₂ with each etchant"], "structures_ang": {"the separate cluster": ["O 1.563 0.626 0.240", "Al -0.317 0.415 0.195", "Cl -1.082 2.288 -0.600", "Cl -0.775 0.290 2.311", "As -0.726 -1.506 -1.238", "H 2.083 0.505 -0.577", "H 2.002 1.318 0.768", "H -2.233 -1.429 -0.996", "H -0.516 -2.506 -0.104"], "the reactants' complex": ["O -1.087 0.486 0.812", "Al -0.017 -0.111 2.184", "Cl 0.682 1.728 3.118", "Cl -1.402 -1.140 3.511", "As 1.812 -1.422 1.240", "F -0.082 -1.217 -2.717", "O -2.004 -1.295 -0.793", "O 1.537 0.290 -1.766", "O 0.014 2.338 -0.730", "H -0.726 1.226 0.239", "H -1.487 -0.214 0.177", "H 2.489 -1.739 2.567", "H 1.038 -2.734 1.193", "H 0.616 -0.573 -2.315", "H -1.376 -1.315 -1.550", "H -2.865 -1.066 -1.175", "H 1.908 -0.151 -0.975", "H 1.047 1.075 -1.416", "H -0.564 2.792 -1.364", "H 0.467 3.043 -0.238"], "saddle 1": ["O -0.675 1.827 -2.100", "Al -0.738 0.079 -1.141", "Cl -0.304 -1.040 -3.084", "Cl -3.010 0.175 -1.296", "As -0.592 -1.999 0.368", "F 1.323 -1.783 2.602", "O 1.202 0.375 -0.929", "O -0.841 1.165 0.537", "O 1.526 0.667 1.677", "H 0.100 2.388 -1.926", "H 2.134 1.258 2.145", "H -0.387 -3.263 -0.438", "H -1.959 -2.349 0.915", "H 0.532 -1.981 1.722", "H 1.538 0.453 0.010", "H 1.771 -0.257 -1.398", "H -0.064 1.078 1.153", "H -1.643 1.024 1.066", "H 1.545 -0.214 2.137", "H -1.458 2.397 -2.020"], "intermediate 1": ["O -0.771 -1.240 0.031", "Al 0.901 -0.313 -0.260", "Cl 2.690 1.008 -0.720", "Cl 1.991 -2.304 -0.266", "As 0.510 -0.667 -2.902", "F -2.390 0.535 0.687", "O -0.270 1.238 -0.449", "O -1.056 0.657 2.923", "O 1.077 -0.051 1.634", "H -0.748 -2.066 0.539", "H -1.550 -0.667 0.352", "H -0.381 -1.795 -3.368", "H 1.720 -0.985 -3.746", "H -1.682 0.680 2.150", "H -0.070 0.438 -3.754", "H -1.178 1.151 -0.004", "H 0.106 2.104 -0.222", "H -1.020 1.565 3.260", "H 1.852 0.449 1.939", "H 0.271 0.262 2.176"], "saddle 2": ["O -0.607 0.939 -0.953", "Al 0.850 1.507 -0.187", "Cl 2.123 2.863 -1.282", "Cl 1.937 0.181 1.128", "As -0.261 3.051 1.496", "F 1.641 -0.272 -2.084", "O 1.375 -2.559 -1.351", "O -0.498 -2.885 0.512", "O -2.038 -0.654 0.714", "H -0.461 0.399 -1.744", "H -0.090 -3.011 1.382", "H -1.068 4.189 0.941", "H -1.247 2.412 2.431", "H 1.518 -1.237 -1.774", "H -1.080 -2.086 0.611", "H 1.113 -3.130 -2.090", "H 0.641 3.766 2.458", "H -1.579 -0.037 0.087", "H 0.663 -2.669 -0.653", "H -2.932 -0.767 0.356"], "the products' complex": ["O 0.404 -0.362 -0.671", "Al 1.021 -0.157 1.002", "Cl 2.425 1.466 1.013", "Cl -0.599 0.158 2.379", "As -1.281 3.657 0.794", "F 1.795 -1.629 1.367", "O 0.939 -4.059 0.370", "O -0.688 1.607 -1.913", "O -0.457 -2.629 -1.462", "H -0.019 0.410 -1.189", "H -0.070 2.051 -2.515", "H -1.658 5.130 0.719", "H -2.366 3.319 1.806", "H 1.351 -3.274 0.784", "H -0.881 2.270 -1.214", "H 1.678 -4.572 0.008", "H -0.209 3.872 1.851", "H 0.021 -1.261 -1.001", "H 0.002 -3.252 -0.839", "H -1.406 -2.744 -1.292"], "intermediate 2": ["O 1.739 -0.673 0.831", "Al 0.590 0.844 0.540", "Cl 0.278 1.151 2.799", "Cl 2.303 2.349 0.394", "As -1.110 2.932 0.108", "F 0.543 0.536 -1.197", "O -0.881 -1.666 -1.666", "O -1.045 -0.279 0.629", "O 1.015 -2.968 -0.173", "H 1.713 -3.386 -0.700", "H 0.324 -2.696 -0.820", "H -1.114 3.615 -1.242", "H -0.942 4.169 0.960", "H 1.479 -1.578 0.449", "H -1.230 -0.743 1.461", "H -1.540 -1.794 -2.365", "H -2.607 2.779 0.263", "H -1.181 -0.913 -0.121", "H 2.036 -0.821 1.743", "H -0.370 -0.859 -1.892"], "saddle 3": ["O -0.587 -1.795 -0.447", "Al -1.834 -0.413 -0.593", "Cl -1.936 -0.579 -2.829", "Cl -3.785 -1.152 0.051", "As -1.137 1.925 -0.355", "F -1.299 -0.490 1.703", "O 1.700 -1.384 -1.465", "O 0.963 -0.018 2.254", "O 2.069 0.907 -0.018", "H -0.418 -2.118 0.454", "H 0.336 -1.663 -0.902", "H -1.961 2.283 0.874", "H -2.141 2.506 -1.340", "H -0.292 -0.252 1.955", "H 1.942 -0.524 -1.040", "H 1.652 -1.201 -2.417", "H 1.026 0.661 2.945", "H 1.437 0.350 1.457", "H 2.895 1.418 0.005", "H 1.370 1.537 -0.291"], "saddle 4": ["O 1.958 0.263 0.732", "Al -1.645 -0.231 2.184", "Cl -2.809 -1.428 3.560", "Cl -1.990 1.882 2.513", "As -2.105 -0.782 -0.164", "F 0.017 -0.549 2.467", "O 1.897 -1.295 -1.550", "O -0.188 0.249 -2.287", "O 0.704 2.254 -0.731", "H 0.570 -0.385 -2.141", "H 1.320 -0.040 1.414", "H -2.223 -2.282 -0.251", "H -3.540 -0.408 -0.429", "H 1.348 2.870 -1.112", "H 2.795 0.408 1.200", "H 1.646 -2.206 -1.331", "H 0.118 1.081 -1.826", "H -1.089 -0.215 -1.409", "H 1.230 1.648 -0.157", "H 1.987 -0.835 -0.682"]}, "run_times": ["search by a learned potential (OrbMol-v2) plus a model of solvation, 5 runs (11 to 20 atoms): 125 to 1,583 s each on 16 vCPUs (AMD EPYC, Intel Xeon).", "convergence of saddles, with the descents to their ends, by B3LYP-D4 in C-PCM water, in PySCF, 15 runs (20 atoms): 339 to 1,334 s each on 8 vCPUs (AMD EPYC, Intel Xeon).", "relaxation of the lowest candidates by B3LYP-D4 in C-PCM water, in PySCF, 5 runs (20 atoms): 186 to 366 s each on 8 vCPUs (AMD EPYC).", "vibrations by B3LYP-D4 in C-PCM water, in PySCF, 8 runs (20 atoms): 443 to 692 s each on 16 vCPUs (AMD EPYC, Intel Xeon).", "def2-TZVPD single points in PySCF, in four functionals in SMD water, and in ωB97M-V also in C-PCM and a vacuum, 18 runs (2 to 20 atoms): 11 to 679 s each on 4 vCPUs (AMD EPYC, Intel Xeon).", "search by a learned potential (OrbMol-v2) plus a model of solvation, 4 runs (2 to 9 atoms): 11 to 178 s each on 4 vCPUs (AMD EPYC).", "relaxation of the lowest candidates by B3LYP-D4 in C-PCM water, in PySCF, 9 runs (2 to 11 atoms): 12 to 127 s each on 4 vCPUs (AMD EPYC, Intel Xeon).", "vibrations by B3LYP-D4 in C-PCM water, in PySCF, 6 runs (2 to 11 atoms): 7 to 166 s each on 4 vCPUs (AMD EPYC, Intel Xeon)."]}